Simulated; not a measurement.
{"formula": "Ta3Te2Se4", "space_group": "P-6m2", "property": "phonon-limited electrical resistivity", "method": {"name": "An attempt at harmonic phonons and their coupling to the electrons by linear response in r²SCAN, without spin–orbit coupling", "program": "dft", "known_error": "In our tests, several metals that have been made had an imaginary phonon in PBEsol, and of the 48 that didn't, three had one in r²SCAN."}, "notes": ["The run wasn't on the structure given, but on the one to which it relaxes again in r²SCAN without dispersion forces or moments.", "The remaining notes are on the crystal's structure and ground state.", "The magnetic orders were compared without spin–orbit coupling, which is strong on Ta, and can change which is lowest.", "r²SCAN+rVV10 can give a metal moments that are too large, or that the real one lacks, and can choose the wrong order."], "caution": "The crystal's structure or ground state is in some doubt; see the notes after the results.", "values": {"resistivity_300K_microohm_cm": null}, "structure": {"cell": {"a": 3.521, "c": 20.684}, "sites": [["Ta", "1a", 0, 0, 0], ["Ta", "2h", "1/3", "2/3", 0.3305], ["Te", "2h", "1/3", "2/3", 0.091], ["Se", "2g", 0, 0, 0.2509], ["Se", "2g", 0, 0, 0.41]], "relaxed_in": "r²SCAN+rVV10", "starting_structure": "a calculated one from the Alexandria database"}, "ground_state": {"method": "r²SCAN+rVV10", "program": "dft", "energy_above_hull_meV_per_atom": 45, "magnetic_order": "ferromagnetic", "kind_of_order_is_decided_in_this_method": false}, "notes_on_the_results": {"notes": ["No value is given. The ground state has moments, which a run in PBEsol didn't keep, and this calculation is of the crystal without them.", "In r²SCAN it has an imaginary harmonic phonon, of 8.9i meV at q = (0.5, 0, 0) in the reciprocal axes of the cell that is given. The crystal may distort, or be held by its atoms' own motion, or the functional may be wrong. In that phonon, Ta has 68% of the atoms' mean square displacement and Se 32%. That displacement is 74% in the plane of a and b and 26% along c. Of the mean square motion between Ta and its nearest neighbours (Te and Se), 5% is along the bonds and the rest across them.", "The remaining notes are on the crystal's structure and ground state.", "The crystal lies 45 meV per atom above another structure of this formula, one from our own calculations in space group C2/m.", "The magnetic order is undecided, since the lowest states are too close to rank with confidence.", "Spin–orbit coupling takes the ground state's density of states at the Fermi level from 0.47 to 0.66 per eV per atom. So large a change may come from a sharp peak, and is then unreliable."]}, "run_times": {"this_property": ["r²SCAN single point (9 atoms, 98 k-points): 10 s on 4 vCPUs (Intel Xeon).", "r²SCAN relaxation (9 atoms, 242 k-points, 6 steps): 55 s on 4 vCPUs (Intel Xeon).", "r²SCAN relaxation (9 atoms, 588 k-points, 5 steps): 22 s on 16 vCPUs (Intel Xeon).", "r²SCAN DFPT electron–phonon coupling with its ground state, Boltzmann resistivity and Eliashberg equations, stopped early after an imaginary phonon (9 atoms, 128 k-points, 16-point q-mesh): 3.8 min on 60 vCPUs (Intel Xeon).", "Together these used 4.0 vCPU-hours."]}}